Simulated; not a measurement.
{"formula": "Li2O2", "space_group": "P-62m", "property": "Bader charges", "method": {"name": "r²SCAN, with Bader's analysis of the density", "program": "our DFT code", "known_error": "In our tests on over 100 crystals, our DFT code's and VASP's mean charges of an element differed by 0.01 e in the median, and by about 0.3 e at most, in perchlorates, where our DFT code's match a calculation with all the electrons."}, "notes": ["A Bader charge is not an oxidation state: in a salt it's usually smaller, and in an alloy it also counts how the atoms share the space.", "Our own script averages the atoms' charges, and gives any maximum of the density on a bond between two like atoms of a non-metal or metalloid to those atoms.", "The remaining notes are on the crystal's structure and ground state.", "The gap in r²SCAN is typically 20 to 30% too narrow, by our tests."], "caution": "The crystal's structure or ground state is in some doubt; see the notes after the results.", "structure": {"cell": {"a": 5.306, "c": 3.953}, "sites": [["Li", "3f", 0.311, 0, 0], ["Li", "3g", 0.6449, 0, 0.5], ["O", "2e", 0, 0, 0.3097], ["O", "4h", "1/3", "2/3", 0.1917]], "relaxed_in": "r²SCAN", "starting_structure": "a guess, made by putting other elements into another crystal's structure, and relaxing or resizing it with learned potentials"}, "values": {"mean_charges_e": {"Li": 0.89, "O": -0.89}, "mean_basin_volumes_Å3": {"Li": 2.8, "O": 13.2}}, "ground_state": {"method": "r²SCAN", "program": "our DFT code", "energy_above_hull_meV_per_atom": 14, "magnetic_order": "none"}, "notes_on_the_results": {"notes": ["The remaining notes are on the crystal's structure and ground state.", "The crystal lies 14 meV per atom above another structure of this formula, one from the Materials Project in space group P6_3/mmc."]}, "run_times": {"this_property": ["Our DFT code, r²SCAN single point with Bader charges (12 atoms, 490 k-points): 7 s on 4 vCPUs (AMD EPYC)."]}}